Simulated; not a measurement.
{"formula": "Ca2MgRh2", "space_group": "P4/mbm", "property": "orbital make-up of the electronic states", "method": {"name": "r²SCAN, with Löwdin's projections of the states", "program": "our DFT code", "known_error": "In our tests on 61 crystals, our DFT code and VASP agreed within 0.05 eV on a centre and 1 point on a share nine times in ten, but another choice of orbitals often changes a share by 10 to 60% of itself, and typically moves a centre by 0.1 eV, or by 0.3 for an early metal's d and 0.7 for a metal's p."}, "notes": ["Our DFT code projects the states on free atoms' orbitals, made orthogonal by Löwdin's method, and our own script averages over energy, so counts and shares are approximate.", "A shell's centre is the mean energy of the middle 80% of its filled states, over all its element's atoms, and its marks are the means around their 10% and 90% points. Its count includes its share of the bonds, so a formally empty shell has one too.", "Energies are from the Fermi level, and states are counted down to −12 eV. A shell may have gaps between its marks, so its centre is a mean and needn't be a level. Weight in a distant band can pull a mark far out, and the centre too.", "Densities of states are of both spins, and are converged to about 5%, except beside narrow peaks and in dips. Those at the Fermi level are averaged over about 0.1 eV, so beside a steep edge they take in its tail.", "The empty d shell of Ca is projected on for the shares, and not for the counts.", "The d shell of Ca is wide enough to take in part of the neighbours' states, so its weight at the Fermi level can be too high."], "caution": "Some of these results are doubtful; see the notes after them.", "values": {"filled_shells": {"Rh 4d": {"electrons_per_atom": 8.9, "centre_eV": -1.69, "lower_mark_eV": -2.7, "upper_mark_eV": -0.6}}, "states_at_the_fermi_level_per_eV_per_atom": 0.31, "mean_states_per_eV_per_atom_in_ranges_from_the_fermi_level": {"−1.5 to 0 eV": 1.23, "−0.3 to 0 eV": 0.44, "0 to 0.3 eV": 0.25, "0 to 1.5 eV": 0.42}, "shares_at_the_fermi_level_percent": {"Rh 4d": 39, "Ca 3d": 19, "the rest": 42}, "states_at_the_fermi_level_per_eV_per_atom_of_its_element": {"Ca 3d": 0.14, "Rh 4d": 0.3}}, "structure": {"cell": {"a": 6.99, "c": 4.339}, "sites": [["Ca", "4g", 0.1696, 0.6696, 0], ["Mg", "2b", 0, 0, 0.5], ["Rh", "4h", 0.3683, 0.8683, 0.5]], "relaxed_in": "r²SCAN", "starting_structure": "a calculated one from the Open Quantum Materials Database"}, "ground_state": {"method": "r²SCAN", "program": "our DFT code", "energy_above_hull_meV_per_atom": 43, "magnetic_order": "none"}, "notes_on_the_results": {"notes": ["Within 1.5 eV of the Fermi level the density of states, per eV and atom and averaged over about 0.1 eV, is highest (2.20) at −0.80 eV. It stays above half of that from −2.03 to −0.63 eV, which reaches beyond those 1.5 eV. Within 1.5 eV of the Fermi level it is lowest (0.20) at +0.50 eV.", "The rest of the states lies in shells that aren't named, such as most elements' outer s, or in no orbital, as between the atoms. At the Fermi level it is so large that the named shells are a poor description. Most metals' empty p shells aren't projected on, so their neighbours' counts and shares take in part of that weight.", "The remaining notes are on the crystal's structure and ground state.", "The crystal lies 43 meV per atom above another structure of this formula, one from OQMD in space group Immm."]}, "run_times": {"this_property": ["Our DFT code, r²SCAN single point with density of states, 2 runs (10 atoms, 200 k-points, 1,500-point k-mesh for the density of states): 13 to 19 s each on 16 vCPUs (AMD EPYC).", "Of these, the runs added for the analysis of the shells (methods run: r²SCAN) used 3.5 vCPU-minutes.", "Of these, the runs added for the analysis of the Fermi level (methods run: r²SCAN) used 5.1 vCPU-minutes.", "A calculation may also rest on runs that weren't added for it."]}}